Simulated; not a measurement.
{"formula": "Li2SrCaI6", "space_group": "R3", "property": "Bader charges", "method": {"name": "r²SCAN+rVV10, with Bader's analysis of the density", "program": "our DFT code", "known_error": "In our tests on over 100 crystals, our DFT code's and VASP's mean charges of an element differed by 0.01 e in the median, and by about 0.3 e at most, in perchlorates, where our DFT code's match a calculation with all the electrons."}, "notes": ["A Bader charge is not an oxidation state: in a salt it's usually smaller, and in an alloy it also counts how the atoms share the space.", "Our own script averages the atoms' charges, and gives any maximum of the density on a bond between two like atoms of a non-metal or metalloid to those atoms.", "The values leave out spin–orbit coupling.", "The remaining notes are on the crystal's structure and ground state.", "The gap of a halide in r²SCAN+rVV10 is typically 25 to 35% too narrow, by our tests.", "With spin–orbit coupling a gap in r²SCAN+rVV10 is usually too narrow, so it needn't be nearer the real one than the gap without."], "values": {"mean_charges_e": {"Li": 0.91, "Sr": 1.55, "Ca": 1.53, "I": -0.82}, "mean_basin_volumes_Å3": {"Li": 4.3, "Sr": 20.6, "Ca": 14.8, "I": 52.9}}, "structure": {"cell": {"a": 7.726, "c": 21.129}, "sites": [["Li", "3a", 0, 0, 0], ["Li", "3a", 0, 0, 0.4973], ["Sr", "3a", 0, 0, 0.1903], ["Ca", "3a", 0, 0, 0.6869], ["I", "9b", 0.0002, 0.3567, 0.7554], ["I", "9b", 0.0047, 0.6274, 0.258]], "relaxed_in": "r²SCAN+rVV10", "starting_structure": "a calculated one from the Alexandria database"}, "ground_state": {"method": "r²SCAN+rVV10", "program": "our DFT code", "energy_above_hull_meV_per_atom": 28, "magnetic_order": "none"}, "run_times": {"this_property": ["Our DFT code, r²SCAN+rVV10 single point with Bader charges (10 atoms, 5×5×5 k-mesh): 76 s on 4 vCPUs (Intel Xeon)."]}}